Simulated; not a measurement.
{"formula": "FeAlTiO5", "space_group": "Cmc2_1", "property": "lattice thermal conductivity", "of": {"temperature_K": 600}, "method": {"name": "the phonons' Boltzmann equation with three-phonon, four-phonon and isotope scattering but none by spins, and wave-like tunnelling between branches, on forces from r²SCAN+U", "program": "The DFT code, phono3py 4.13 and FourPhonon 1.3, with our own scripts for the force constants", "known_error": "In our test of r²SCAN near 300 K on 7 crystals with such strongly damped phonons, it was typically a factor of 1.4 from the measured value, and mostly too low. None of those was a metal or a magnet, or held hydrogen."}, "notes": ["The crystal is taken as perfectly ordered, and any mixing of its elements on one kind of site, as in a solid solution, would usually lower the conductivity, and greatly if their masses differ widely.", "The conductivity is a mean over directions, for the perfect lattice as it is at 0 K, whether or not that survives to this temperature.", "The force constants were fitted to the forces in 46 randomly displaced supercells, with Born charges found by perturbation theory with PBEsol+U, on the crystal as relaxed in that, with a U of 3.5 eV on Fe.", "The strongest bonds set the cubic forces' share, which says little of a loosely held atom.", "The carriers' medians are weighted by the heat that each mode carries, and that of the free path needn't be the product of the other two. These medians follow whichever modes still carry the heat, so more scattering can raise them.", "Branches are counted from the lowest at each wavevector.", "The phonons' mesh has 550 wavevectors, and a listed mode's share of the heat is that of all its equivalent wavevectors together. The modes nearest Γ also stand for the longer waves that the mesh misses, so their shares, and those of the lowest frequencies, depend on the mesh.", "Tunnelling between branches is in the conductivity, and is left out of the shares of the heat and of the medians.", "An element's sites are numbered in the order in which the structure lists them.", "The heat capacity and the diffusivity too are the vibrations' alone.", "Wavevectors q are in the reciprocal axes of the conventional cell.", "The remaining notes are on the crystal's structure and ground state.", "In our tests on oxides, the gap in r²SCAN with a U missed measured ones by 0.5 eV on average, and was about as often too wide as too narrow.", "r²SCAN+U can choose the wrong magnetic order, or give one to a crystal that really has none."], "caution": "Some of these results are doubtful; see the notes after them.", "structure": {"cell": {"a": 3.699, "b": 9.676, "c": 9.662}, "sites": [["Fe", "4a", 0, 0.1381, 0], ["Al", "4a", 0, 0.1886, 0.3215], ["Ti", "4a", 0, 0.1321, 0.6359], ["O", "4a", 0, 0.0482, 0.1908], ["O", "4a", 0, 0.0537, 0.4549], ["O", "4a", 0, 0.2558, 0.8159], ["O", "4a", 0, 0.3039, 0.4912], ["O", "4a", 0, 0.314, 0.1575]], "relaxed_in": "r²SCAN+U (U = 2.5 eV on Fe and 1.4 eV on Ti)", "starting_structure": "a calculated one from the Materials Project"}, "values": {"conductivity_W_per_m_K": 5.3, "conductivity_by_axis_W_per_m_K": {"a": 5.2, "b": 4.9, "c": 5.8}, "isotopically_pure_conductivity_W_per_m_K": 5.3, "conductivity_in_100_nm_grains_W_per_m_K": 3.8, "conductivity_by_axis_within_one_100_nm_grain_W_per_m_K": {"a": 4.0, "b": 3.5, "c": 3.9}, "frequency_below_which_heat_is_carried_in_100_nm_grains_cm-1": {"50%": 100, "90%": 314}, "percent_of_heat_by_the_lowest_three_branches_in_100_nm_grains": 67, "lattice_thermal_diffusivity_mm2_per_s": 1.5, "isochoric_heat_capacity_MJ_per_m3_K": 3.48, "heat_carriers": {"median_free_path_nm": 35, "median_speed_km_per_s": 4.4, "median_lifetime_ps": 5.1, "percent_of_heat_capacity_that_carries_half_the_heat": 0.31}, "frequency_below_which_heat_is_carried_cm-1": {"50%": 75, "90%": 241}, "percent_of_heat_by_frequency_cm-1": {"0 to 50": 29, "50 to 100": 37, "100 to 150": 18, "150 to 200": 3, "200 to 250": 3, "250 to 300": 3, "300 to 350": 2, "350 to 400": 1, "over 400": 4}, "percent_of_heat_by_branch": {"1": 31, "2": 27, "3": 19, "4": 4, "5": 4, "6": 1, "7 to 48": 14}, "modes_that_carry_the_most_heat": [{"branch": 2, "at": "q = (0, 0, 1/5)", "equivalent_wavevectors": 2, "frequency_cm-1": 37, "speed_km_per_s": 5.2, "lifetime_ps": 66, "percent_of_heat": 6.2}, {"branch": 1, "at": "q = (0, 1/5, 1/5)", "equivalent_wavevectors": 4, "frequency_cm-1": 44, "speed_km_per_s": 4.7, "lifetime_ps": 43, "percent_of_heat": 5.9}, {"branch": 1, "at": "q = (0, 1/5, 0)", "equivalent_wavevectors": 2, "frequency_cm-1": 25, "speed_km_per_s": 3.6, "lifetime_ps": 100, "percent_of_heat": 4.7}, {"branch": 1, "at": "q = (1/11, 0, 0)", "equivalent_wavevectors": 2, "frequency_cm-1": 32, "speed_km_per_s": 4.0, "lifetime_ps": 60, "percent_of_heat": 4.2}, {"branch": 3, "at": "q = (0, 1/5, 0)", "equivalent_wavevectors": 2, "frequency_cm-1": 63, "speed_km_per_s": 9.0, "lifetime_ps": 12, "percent_of_heat": 3.4}, {"branch": 2, "at": "q = (1/11, 0, 0)", "equivalent_wavevectors": 2, "frequency_cm-1": 43, "speed_km_per_s": 5.0, "lifetime_ps": 29, "percent_of_heat": 3.2}, {"branch": 2, "at": "q = (1/11, 1/5, 1/5)", "equivalent_wavevectors": 8, "frequency_cm-1": 64, "speed_km_per_s": 4.8, "lifetime_ps": 9.6, "percent_of_heat": 2.6}, {"branch": 3, "at": "q = (1/11, 1/5, 0)", "equivalent_wavevectors": 4, "frequency_cm-1": 93, "speed_km_per_s": 8.4, "lifetime_ps": 5.1, "percent_of_heat": 2.5}], "heat_capacity_weighted_anharmonic_linewidth_percent_of_frequency": 6.0, "cubic_forces_at_classical_thermal_displacements_percent_of_harmonic": 18, "four_phonon_percent_of_heat_carrying_phonons_scattering": 13, "tunnelling_percent_of_conductivity": 20}, "ground_state": {"method": "r²SCAN+U", "program": "dft", "energy_above_hull_meV_per_atom": 37, "magnetic_order": "antiferromagnetic"}, "notes_on_the_results": {"notes": ["The forces are those of the antiferromagnetic state that was calculated, at 0 K. Its spins then have less symmetry than the crystal, so the fit averages the force constants over their domains, and misses the harmonic forces by 0.2%. Heat that the spins carry is left out, and so is their scattering of phonons. That scattering would lower the lattice's part, above all where the spins are disordered. In our test at 300 K, MnF₂, MnO and MnTe, and NiO and Fe₂O₃ with a U, came out at 0.7 to 1.4 times their measured conductivities, but Cr₂O₃ at 3.4 times.", "The conductivity would be 13% higher without four-phonon scattering, and unchanged in the relaxation-time approximation.", "Our own correction for the longest sound waves, which phono3py's mesh samples poorly, gives 15% of the conductivity.", "The grains' walls are taken to scatter every phonon. The conductivity in grains includes 1.1 W/(m K) of tunnelling, which was calculated again with the walls' scattering added to the modes' widths. The values by axis within one grain include tunnelling.", "Tunnelling isn't calculated again for the mean values without four-phonon scattering and with one isotope of each element, but is held at 1.1 W/(m K).", "By the fitted force constants, the lowest optical mode at Γ is 127 cm⁻¹, moving the atoms mostly along b, with 47% of its kinetic energy on O (19% on O5 and 12% on O1), 29% on Ti and 24% on Fe; and the lowest mode of the waves that double the cell, at q = (0, 0, 1/2), is 75 cm⁻¹, moving the atoms mostly along b, with 38% of its kinetic energy on O, 27% on Fe, 24% on Ti and 12% on Al. A mode can be low because its atoms are heavy, so these shares needn't show which atom is held most loosely.", "At 600 K its phonons are strongly damped. Heat then also shifts their frequencies, which is left out, and can change the value by a third or more.", "A separate calculation of its harmonic spectrum, by frozen waves, found no imaginary mode at its own wavevectors."]}, "run_times": {"this_property": ["Drawing of randomly displaced supercells: 3 s on 4 vCPUs (Intel Xeon).", "r²SCAN+U single point, 38 runs (spin-polarised): from 48 s (96 atoms, 3 k-points) to 7.6 min (160 atoms, 4 k-points) on 4 vCPUs, summing to 99 min.", "r²SCAN+U single point, 4 runs (160 atoms, 6 k-points, spin-polarised): 5 to 6 s each on one H100 GPU, summing to 21 s.", "r²SCAN+U single point, 8 runs (spin-polarised): from 20 s (96 atoms, 4 k-points) to 58 s (160 atoms, 4 k-points) on 16 vCPUs (AMD EPYC), summing to 4.6 min.", "PBEsol+U single point, 2 runs (32 atoms, spin-polarised): 56 s (36 k-points) and 2.6 min (108 k-points) on 4 vCPUs (Intel Xeon).", "PBEsol+U relaxation (32 atoms, 36 k-points, spin-polarised, 6 steps): 2.4 min on 4 vCPUs (Intel Xeon Platinum 8259CL).", "PBEsol+U single point with band energies, 2 runs (32 atoms, 108 k-points, spin-polarised): 96 s (bands at 15 k-points) and 5.1 min (bands at 77 k-points) on 4 vCPUs (Intel Xeon).", "PBEsol+U DFPT permittivity and Born charges with their ground state (32 atoms, 48 k-points, further k-points of its own for the field's response, spin-polarised): 7 s on one H100 GPU.", "phono3py and FourPhonon, phonon Boltzmann transport with three-phonon scattering and randomly sampled four-phonon processes, after a fit of force constants to given forces (16 atoms, 550 three-phonon q-points): 3.8 min on 16 vCPUs (Intel Xeon).", "Together these used 9.7 vCPU-hours and 28 s of an H100."]}}